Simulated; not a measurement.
{"title": "A matched pair for the selective deposition of Ru: RuCp₂, with AcOH as the inhibitor, on Cu(111) and on SiOCH", "precursor": "RuCp₂ [bis(cyclopentadienyl)ruthenium]", "inhibitor": "AcOH [acetic acid]", "co-reactant": "H₂ [hydrogen]", "series": ["Selective deposition: each precursor, after AcOH [acetic acid], on two surfaces. The first is bare Cu(111), and the second is methylated amorphous SiO₂ (a model of SiOCH), with 2.8 Si–CH₃ and 1.4 OH per nm²", "Selective deposition: RuCp₂ [bis(cyclopentadienyl)ruthenium], after each inhibitor, on two surfaces. The first is bare Cu(111), and the second is methylated amorphous SiO₂ (a model of SiOCH), with 2.8 Si–CH₃ and 1.4 OH per nm²"], "method": "Plane-wave PAW DFT, on periodic slabs. Learned potentials quenched any glass and proposed the poses and paths, and r²SCAN+rVV10 refined the lowest, so it gives the structures, bond lengths and charges. The other functionals' energies are single points on those structures, with hybrids only where the slab has a gap. A lower pose or path may exist, and only a few sorts of first reaction were searched. On a layer those were up to three sorts at what is left of the surface, and one attack on the inhibitor.", "known_errors": "Such calculations failed our test of whether they predict a measured selectivity. A kinetic rule, which we fixed beforehand, turned their energies into a call of growth on one surface, on the other, or with no selectivity. It was right for 22 of 50 published cases (44%), where always saying “no selectivity” is right for 25. Of the 25 selective cases it got 6 and had 3 backwards, and it called 9 of the other 25 selective. Where all the functionals agreed it was right for 19 of 38. On 24 further cases it got 11, as does that same guess. This tests the slabs, the energies and that rule together, and says nothing of any one energy's accuracy. The simpler comparisons of rates that are given here weren't tested themselves, and neither they nor the methods' agreement should be read as a forecast of whether or where a film grows. Each surface is one small, ideal patch, which is taken to stay as it is. A rate is that of the most reactive site that was found, however scarce, so a face with few such sites can seem as reactive as one with many. Steps, grain boundaries, dirt, later reactions, the precursor's decomposition in the gas and the growth of nuclei are left out, so a ratio of first steps' rates isn't a film's selectivity. This method's transition states missed our check against measurements: r²SCAN+rVV10 put 18 of 19, mostly of small molecules on silicon and metals, lower against the gas than experiments do, and was off by 0.38 eV on average (76% of their mean size, or 3.7 decades in a rate at 250 °C), and rev-vdW-DF2 by 0.30 eV (59%). A second check judged r²SCAN+rVV10's mean errors by pass marks that we fixed beforehand. Its measurements are mostly of small molecules, and its desorptions mostly of weakly bound ones, near 200 K. The 55 free-energy barriers to desorption from metals were 22% off, mostly too high, which passes, but is no better than guessing one value for all (rev-vdW-DF2 was 30% off, mostly too low, and misses). Without Au and Ag r²SCAN+rVV10's error is 32%, which would miss. The 31 on bare oxides and graphite were 18% off, which passes (rev-vdW-DF2 was 29% off, and misses). The 20 prefactors of desorption were 1.5 decades off, mostly too high, which only just passes, but is no better than guessing one value for all. The 16 free-energy barriers to a first reaction on metals were 26% off, mostly too low, which misses (rev-vdW-DF2 was 26% off, mostly too low, and misses). The 14 free-energy barriers to a layer's decomposition on metals were 51% off, mostly too high, which misses, and is no better than guessing one value for all (rev-vdW-DF2 was 50% off, and misses). The worst was four times too high, in a perfect layer that left its fragments no free site, and 3 more layers gave no value. The 10 chances that a precursor reacts at a collision were 4.2 decades off, too high in 8, which misses, and is no better than guessing one value for all (rev-vdW-DF2 was 4.0 decades off, too high in 8, and misses). About half of those references are our estimates from the dose that saturates a face, whereas the calculation is for its best site. The 12 chances that H₂ or CH₄ reacts at a collision with a metal were 1.6 decades off, too high in 12, which passes (rev-vdW-DF2 was 1.0 decades off, too high in 10, and passes). The 43 full layers' densities were 27% off, which misses. On metals the outcome was right for 42 of 43 molecules that react on heating, and 18 of 27 that leave whole, which misses. Another 5 of its slowest cases hadn't ended. No rate was checked for a precursor of Mo, Ru or Hf, on a native oxide, or for any precursor on a layer. The SiOCH slab may not be in its lowest form. ", "definitions": "Energies are electronic ones, in eV, with no zero-point term. A binding energy, a top and a reaction energy count from the surface and the molecule apart, and are negative where they lie lower. A reaction's top is its highest saddle, or what stands in for one, and its products may lie higher still. Its barrier is that top above the whole molecule's bound state, as it's given. No barrier was searched between that state and the gas or a path's start, so the desorption barrier is taken as the binding's size. A reaction's values are those of the site where its path was followed, and its product may lie lower at another. A table of the fastest reaction's rates takes each method's own fastest at each temperature. But on a layer each reaction's way in from the gas was followed too, and gives the top where it's the harder step. A layer's loss counts from the intact layer, with any co-reactant apart. It's that of one of the better-held molecules, so a weaker one may go sooner, and the last ones later. A method that has no value for it is given r²SCAN+rVV10's in the fates. Those and the uptakes are a freshly dosed layer's, before any co-reactant. A star marks what is bound to the surface, and ·H a molecule or ligand that has taken up a hydrogen.", "rates": {"about": "Rates are by transition-state theory, from each named method's energies on r²SCAN+rVV10's structures, with a value for each temperature. The spread is the range of the methods' logarithms. rev-vdW-DF2 and optB88-vdW are close kin, so their agreement shows little. Gases are ideal, with their translation, rigid rotation, symmetry number and spin. Calculated vibrations are r²SCAN+rVV10's harmonic ones, of the whole molecule and of the surface's light atoms that it engages. A small imaginary one counts as real, and any under 50 cm⁻¹ is raised to that. Estimated vibrations come from a rule of ours, which turns a gas's rigid motions into soft vibrations and is fitted to calculated ones, so their prefactors are only typical ones. On 919 calculated states, most of them outside that fit, it misses the free energy's thermal part by 12% on average (about 13-fold in a rate at 280 °C), and by far more with bulky ligands, so it's shifted to match a like calculated state where there is one. For a bulky precursor that is bonded or reacting on an insulator's layer, that shift instead comes from fits of ours to how tightly its structure is held, made on about 4,000 calculated states. With each face left out in turn, they miss those states' thermal part by 5% on average (about threefold in a rate at 250 °C). They're less sure in the most crowded states, and at a top that is no saddle. On a conductor's layer the same fits are used, and are less sure, since they were made on insulators. They're corrected there by half of their mean miss on the clean face, for that precursor or else for others. Every site is taken to cover 0.2 nm², to match the calculated one, to ignore its neighbours and to trap each molecule that strikes it while it's empty. Desorption follows from that by detailed balance. “At once” marks a constant over kT/h, about 10¹³ s⁻¹, where this theory fails and no spread is given. A reaction's rate is how fast an unreacted site is converted for good, if that were its only reaction. A product can fall back until its by-product leaves, or until a further step uses it up, which is assumed to take a second. Only the time that a site spends unreacted is counted, so a rate can exceed that step's. A layer's group that leaves as a molecule counts as lost only once it's in the gas. An H atom that splits off an arriving molecule on a metal is assumed not to return. The rate includes the wait for a molecule, so it can't exceed the collisions, and methods that all reach that limit may still differ on the barrier. Tunnelling, other conformers and a weakly bound molecule's free gliding are left out, so the spread isn't the whole error. These are single steps on an ideal face, and not rates of growth.", "celsius": [150, 250, 350], "pressures_Pa": {"precursor": 10, "inhibitor": 100, "co-reactant": 100}}, "surfaces": {"Cu(111)": {"is": "bare Cu(111)", "work_function_eV": {"r²SCAN+rVV10": 4.93}}, "SiOCH": {"is": "methylated amorphous SiO₂ (a model of SiOCH), with 2.8 Si–CH₃ and 1.4 OH per nm²", "note": "This is one patch of 1.5 nm² of one glass, whose sites differ from each other and from other patches'. It has strained small rings, and hollows about 5 Å deep. Its methyls are all on top, where a real low-k film also has them inside, and often pores.", "slab's_band_edges_from_the_vacuum_eV": {"r²SCAN+rVV10": {"highest_filled": -7.73, "lowest_empty": -1.43}, "HSE06-D3(BJ)": {"highest_filled": -8.57, "lowest_empty": -1.24}}}}, "precursor_on_the_clean_surfaces": {"Cu(111)": {"cell": "0.88 nm², 64 atoms before the gas, 4×4 k-points and 510 eV", "whole_molecule": {"shortest_distances_Å": {"its C to the face's Cu": 2.85}, "bader_charge_of_the_bound_molecule_e": 0.02, "binding_energy_eV": {"r²SCAN+rVV10": -0.81, "rev-vdW-DF2": -0.57, "optB88-vdW": -0.68, "spread": "0.24 eV (30%)"}, "vibrations": "calculated", "desorption": {"log10_prefactor_per_second_at_250_C": 15.9, "log10_rate_constant_per_second": {"r²SCAN+rVV10": [7.4, 9.0, 10.1], "rev-vdW-DF2": [10.3, 11.4, 12.1], "optB88-vdW": [8.9, 10.2, 11.1], "spread": [2.9, 2.4, 2.0]}}}, "fastest_reaction_by_r²SCAN+rVV10_at_250_C": {"equation": "RuCp₂ → C₁₀H₉Ru* + H*, by C–H scission", "doubts": ["Some of these results are doubtful; see the notes after them."], "sort": "scission of one of its C–H bonds", "lengths_at_its_top_Å": {"C–H, parting": 1.71}, "bader_charge_of_the_gas's_atoms_at_its_end_e": -0.64, "barrier_eV": {"r²SCAN+rVV10": 1.03, "rev-vdW-DF2": 1.03, "optB88-vdW": 1.08, "spread": "0.05 eV (5%)"}, "top_eV": {"r²SCAN+rVV10": 0.22, "rev-vdW-DF2": 0.47, "optB88-vdW": 0.4, "spread": "0.25 eV (114%)"}, "reaction_energy_eV": {"r²SCAN+rVV10": -0.73, "rev-vdW-DF2": -0.23, "optB88-vdW": -0.27, "spread": "0.50 eV (68%)"}, "vibrations": "calculated", "log10_prefactor_per_second_at_250_C": 12.3, "notes_on_the_results": {"doubts": ["By r²SCAN+rVV10 at 250 °C its H could return within a second, so its rate holds only if that H is carried off.", "Its reaction energy is that of a lower form of the product, to which no way was calculated."]}}, "log10_rate_of_the_fastest_reaction_per_site_per_second": {"r²SCAN+rVV10": [-1.4, -1.1, -0.9], "rev-vdW-DF2": [-4.4, -3.5, -2.8], "optB88-vdW": [-3.6, -2.8, -2.3], "spread": [3.0, 2.4, 1.9]}, "other_reactions": [{"equation": "RuCp₂ → Ru(C₅H₅)* + C₅H₅*", "doubts": ["Some of these results are doubtful; see the notes after them."], "r²SCAN+rVV10": {"reaction_energy_eV": -0.65}, "notes_on_the_results": {"doubts": ["Its saddle is very loose, or another motion's."]}}]}}, "inhibitor_on_the_clean_surfaces": {"Cu(111)": {"cell": "0.88 nm², 64 atoms before the gas, 4×4 k-points and 540 eV", "whole_molecule": {"shortest_distances_Å": {"its O to the face's Cu": 2.08}, "bader_charge_of_the_bound_molecule_e": -0.03, "binding_energy_eV": {"r²SCAN+rVV10": -0.67, "rev-vdW-DF2": -0.47, "optB88-vdW": -0.52, "spread": "0.20 eV (30%)"}, "vibrations": "calculated", "desorption": {"log10_prefactor_per_second_at_250_C": 16.1, "log10_rate_constant_per_second": {"r²SCAN+rVV10": [9.0, 10.4, 11.3], "rev-vdW-DF2": [11.4, 12.3, 12.9], "optB88-vdW": [10.8, 11.8, 12.5], "spread": [2.4, 1.9, 1.6]}}}, "fastest_reaction_by_r²SCAN+rVV10_at_250_C": {"equation": "AcOH → OAc* + H*, by O–H scission", "doubts": ["Some of these results are doubtful; see the notes after them."], "sort": "scission of its O–H bond", "lengths_at_its_top_Å": {"O–H, parting": 1.51}, "bader_charge_of_the_gas's_atoms_at_its_end_e": -0.95, "barrier_eV": {"r²SCAN+rVV10": 0.68, "rev-vdW-DF2": 0.71, "optB88-vdW": 0.72, "spread": "0.04 eV (6%)"}, "vibrations": "calculated", "log10_prefactor_per_second_at_250_C": 13.1, "notes_on_the_results": {"doubts": ["By r²SCAN+rVV10 at 250 °C its H could return within a second, so its rate holds only if that H is carried off."]}}, "log10_rate_of_the_fastest_reaction_per_site_per_second": {"r²SCAN+rVV10": [3.5, 3.2, 3.1], "rev-vdW-DF2": [0.8, 1.0, 1.2], "optB88-vdW": [1.3, 1.4, 1.6], "spread": [2.7, 2.2, 1.9]}, "other_reactions": [{"equation": "AcOH → C₂H₃O₂* + H*, by C–H scission"}]}, "SiOCH": {"doubts": ["Some of these results are doubtful; see the notes after them."], "whole_molecule": {"shortest_distances_Å": {"its O to the face's H": 1.76, "its H to the face's O": 1.98}, "bader_charge_of_the_bound_molecule_e": 0.01, "binding_energy_eV": {"r²SCAN+rVV10": -0.85, "rev-vdW-DF2": -0.79, "optB88-vdW": -0.95, "HSE06-D3(BJ)": -0.86, "ωB97M-V": -0.85, "spread": "0.16 eV (19%)"}, "vibrations": "calculated", "desorption": {"log10_prefactor_per_second_at_250_C": 17.1, "log10_rate_constant_per_second": {"r²SCAN+rVV10": [8.2, 9.9, 11.1], "rev-vdW-DF2": [8.9, 10.5, 11.5], "optB88-vdW": [7.0, 8.9, 10.2], "HSE06-D3(BJ)": [8.1, 9.9, 11.0], "ωB97M-V": [8.2, 9.9, 11.1], "spread": [1.9, 1.6, 1.3]}}}, "fastest_reaction_by_r²SCAN+rVV10_at_250_C": {"equation": "OH* + AcOH → OAc* + H₂O", "sort": "condensation of its O–H with the face's O–H group", "lengths_at_its_top_Å": {"O–H, parting": 1.18, "Si–O, parting": 1.8, "H–O, forming": 1.21, "Si–O, forming": 1.83}, "barrier_eV": {"r²SCAN+rVV10": 0.83, "rev-vdW-DF2": 0.84, "optB88-vdW": 0.92, "HSE06-D3(BJ)": 0.91, "ωB97M-V": 0.94, "spread": "0.11 eV (13%)"}, "reaction_energy_with_the_by_product_in_the_gas_eV": {"r²SCAN+rVV10": 0.08, "rev-vdW-DF2": 0.09, "optB88-vdW": 0.02, "HSE06-D3(BJ)": 0.06, "ωB97M-V": 0.04, "spread": "0.07 eV"}, "desorption_barrier_of_the_by_product_eV": {"r²SCAN+rVV10": 0.4, "rev-vdW-DF2": 0.36, "optB88-vdW": 0.4, "HSE06-D3(BJ)": 0.39, "ωB97M-V": 0.37, "spread": "0.04 eV (10%)"}, "vibrations": "calculated", "log10_prefactor_per_second_at_250_C": 11.6}, "log10_rate_of_the_fastest_reaction_per_site_per_second": {"r²SCAN+rVV10": [0.1, 0.1, 0.0], "rev-vdW-DF2": [-0.7, -0.6, -0.5], "optB88-vdW": [0.3, 0.2, 0.2], "HSE06-D3(BJ)": [-0.7, -0.6, -0.5], "ωB97M-V": [-1.2, -1.0, -0.9], "spread": [1.5, 1.2, 1.1]}, "other_reactions": [{"equation": "AcOH → OAc* + H*, by O–H scission, opening one of the face's Si–O bonds", "notes_on_the_results": {"doubts": ["At 250 °C its product mostly falls back."]}}], "notes_on_the_results": {"doubts": ["The search for poses also met a reacted state (AcOH → C₂H₄O₂(CH₃)*, with what it took from the face in brackets) at about -1.0 eV in r²SCAN+rVV10, below the bound molecule and every product on the surface that is given. No path to it is given, so the molecule may be held more firmly than these values and rates suggest."]}}}, "inhibitor_layers": {"Cu(111)": {"form": "a layer of C₂H₃O₂ from AcOH, held by O–Cu bonds (AcOH → C₂H₃O₂* + ½ H₂)", "molecules_in_the_cell": 10, "molecules_per_nm2": 6.7, "height_Å": 4.5, "bonds_to_the_face": {"O–Cu": {"for_each_molecule": 2.2, "mean_Å": 2.01}}, "share_of_the_face_hidden_from_above": 0.97, "widest_opening_from_above_Å": 0.6, "widest_opening_with_one_missing_Å": 2.1, "energy_of_adding_the_first_eV": {"r²SCAN+rVV10": -0.81, "rev-vdW-DF2": -0.52, "optB88-vdW": -0.62, "spread": "0.29 eV (36%)"}, "loss_by_heat": {"equation": "C₂H₃O₂* → C₂H₃O* + O*", "doubts": ["An acid's layer on a metal may also decompose by C–H scission, which wasn't searched, and so may go far sooner than this.", "Some of these results are doubtful; see the notes after them."], "top_eV": {"r²SCAN+rVV10": 2.34, "rev-vdW-DF2": 2.34, "optB88-vdW": 2.38, "spread": "0.04 eV (2%)"}, "reaction_energy_eV": {"r²SCAN+rVV10": 2.23, "rev-vdW-DF2": 2.28, "optB88-vdW": 2.32, "spread": "0.09 eV (4%)"}, "vibrations": "calculated and estimated", "log10_rate_of_crossing_its_top_per_molecule_per_second": {"r²SCAN+rVV10": [-14.0, -8.8, -5.3], "rev-vdW-DF2": [-14.0, -8.8, -5.3], "optB88-vdW": [-14.5, -9.2, -5.6], "spread": [0.5, 0.4, 0.3]}, "notes_on_the_results": {"doubts": ["By r²SCAN+rVV10 at 250 °C its product mostly falls back, so its rate of crossing is an upper limit on its decomposing by this path.", "In C₂H₃O₂* → C₂H₃O* + O* nothing was followed to the gas. Its products lie where the path ended, which may be far above their lowest places. So the molecule may decompose nearly as fast as it crosses that top.", "At the top of C₂H₃O₂* → CH₃* + CO₂ one of the face's Cu atoms is pulled 3.0 Å out of it. The top's energy includes that, so it isn't the reaction's on a flat face."]}}, "loss_by_H₂": {"equation": "C₂H₃O₂* + H₂ → AcOH + H*", "doubts": ["Some of these results are doubtful; see the notes after them."], "top_eV": {"r²SCAN+rVV10": 0.69, "rev-vdW-DF2": 0.73, "optB88-vdW": 0.78, "spread": "0.09 eV (13%)"}, "reaction_energy_with_the_by_product_in_the_gas_eV": {"r²SCAN+rVV10": 0.86, "rev-vdW-DF2": 0.68, "optB88-vdW": 0.94, "spread": "0.26 eV (30%)"}, "the_same_with_the_product_settled_to_a_lower_form_which_the_rates_do_not_use_eV": {"r²SCAN+rVV10": 0.64, "rev-vdW-DF2": 0.46, "optB88-vdW": 0.72, "spread": "0.26 eV (41%)"}, "vibrations": "calculated", "log10_rate_per_molecule_per_second": {"r²SCAN+rVV10": [-5.0, -3.4, -2.3], "rev-vdW-DF2": [-5.5, -3.8, -2.6], "optB88-vdW": [-6.1, -4.2, -3.0], "spread": [1.1, 0.8, 0.7]}, "notes_on_the_results": {"doubts": ["A stretch of its way has no located saddle, and a higher one may lie there."]}}}, "SiOCH": {"form": "a layer of C₂H₃O₂ from AcOH, held by O–Si bonds, in place of some of the face's OH (AcOH + OH* → C₂H₃O₂* + H₂O)", "doubts": ["Some of these results are doubtful; see the notes after them."], "molecules_in_the_cell": 1, "molecules_per_nm2": 0.7, "height_Å": 2.2, "bonds_to_the_face": {"O–Si": {"for_each_molecule": 1.0, "mean_Å": 1.66}}, "share_of_the_face_hidden_from_above": 0.12, "widest_opening_from_above_Å": 12.2, "face's_protons_left_in_the_cell": {"O–H": 1}, "energy_of_adding_the_first_eV": {"r²SCAN+rVV10": 0.01, "rev-vdW-DF2": 0.06, "optB88-vdW": -0.03, "HSE06-D3(BJ)": 0.01, "ωB97M-V": -0.04, "spread": "0.10 eV"}, "loss_by_H₂": {"equation": "C₂H₃O₂* + H₂ → AcOH + H*", "top_eV": {"r²SCAN+rVV10": 1.41, "rev-vdW-DF2": 1.36, "optB88-vdW": 1.42, "HSE06-D3(BJ)": 1.37, "ωB97M-V": 1.59, "spread": "0.23 eV (16%)"}, "reaction_energy_with_the_by_product_in_the_gas_eV": {"r²SCAN+rVV10": 1.08, "rev-vdW-DF2": 0.92, "optB88-vdW": 1.07, "HSE06-D3(BJ)": 0.93, "ωB97M-V": 1.06, "spread": "0.16 eV (15%)"}, "vibrations": "calculated", "log10_rate_per_molecule_per_second": {"r²SCAN+rVV10": [-14.5, -11.2, -8.9], "rev-vdW-DF2": [-13.9, -10.6, -8.4], "optB88-vdW": [-14.7, -11.3, -8.9], "HSE06-D3(BJ)": [-14.0, -10.7, -8.5], "ωB97M-V": [-16.7, -12.9, -10.3], "spread": [2.8, 2.3, 1.9]}}, "notes_on_the_results": {"doubts": ["Molecules in another form might fill that."]}}}, "precursor_on_a_full_layer": {"Cu(111)": {"cell": "1.48 nm², with 178 atoms in the slab and its layer, 2×2 k-points and a cutoff of 540 eV", "whole_molecule": {"shortest_distances_Å": {"its H to an inhibitor's H": 2.26}, "height_of_its_Ru_above_the_undisturbed_layer's_highest_heavy_atom_Å": 3.6, "bader_charge_of_the_bound_molecule_e": 0.0, "binding_energy_eV": {"r²SCAN+rVV10": -0.45, "rev-vdW-DF2": -0.36, "optB88-vdW": -0.55, "spread": "0.19 eV (42%)"}, "vibrations": "estimated", "desorption": {"log10_rate_constant_per_second": {"r²SCAN+rVV10": [12.3, "at once", "at once"], "rev-vdW-DF2": ["at once", "at once", "at once"], "optB88-vdW": [11.1, 12.1, 12.8]}}}, "reactions": "The clean face's reaction RuCp₂ → Ru(C₅H₅)* + C₅H₅* wasn't searched here. The products of scission of one of its C–H bonds didn't keep their bonds as DFT relaxed them. The products of an attack at the O that anchors the inhibitor, with a ligand going to the face's Cu didn't keep their bonds as DFT relaxed them."}, "SiOCH": {"whole_molecule": {"shortest_distances_Å": {"its H to the face's O": 2.51}, "height_of_its_Ru_above_the_undisturbed_layer's_highest_heavy_atom_Å": 1.0, "bader_charge_of_the_bound_molecule_e": 0.01, "binding_energy_eV": {"r²SCAN+rVV10": -0.57, "rev-vdW-DF2": -0.51, "optB88-vdW": -0.73, "HSE06-D3(BJ)": -0.65, "ωB97M-V": -0.63, "spread": "0.22 eV (39%)"}, "vibrations": "estimated", "desorption": {"log10_prefactor_per_second_at_250_C": 16.3, "log10_rate_constant_per_second": {"r²SCAN+rVV10": [10.8, 11.9, 12.6], "rev-vdW-DF2": [11.6, 12.5, 13.1], "optB88-vdW": [8.9, 10.4, 11.3], "HSE06-D3(BJ)": [9.8, 11.1, 11.9], "ωB97M-V": [10.1, 11.3, 12.1], "spread": [2.7, 2.1, 1.8]}}}, "fastest_reaction_by_r²SCAN+rVV10_at_250_C": {"equation": "O–H* + RuCp₂ → O–Ru(C₅H₅)* + CpH", "sort": "exchange of its C₅H₅ with the face's O–H", "lengths_at_its_top_Å": {"O–H, parting": 1.27, "H–C, forming": 1.34, "Ru–O, forming": 2.12}, "barrier_eV": {"r²SCAN+rVV10": 2.53, "rev-vdW-DF2": 2.46, "optB88-vdW": 2.35, "HSE06-D3(BJ)": 2.74, "ωB97M-V": 2.89, "spread": "0.54 eV (21%)"}, "reaction_energy_with_the_by_product_in_the_gas_eV": {"r²SCAN+rVV10": 2.62, "rev-vdW-DF2": 2.58, "optB88-vdW": 2.24, "HSE06-D3(BJ)": 2.6, "ωB97M-V": 2.61, "spread": "0.38 eV (15%)"}, "desorption_barrier_of_the_by_product_eV": {"r²SCAN+rVV10": 1.51, "rev-vdW-DF2": 1.46, "optB88-vdW": 1.46, "HSE06-D3(BJ)": 1.3, "ωB97M-V": 1.28, "spread": "0.23 eV (15%)"}, "vibrations": "estimated", "log10_prefactor_per_second_at_250_C": 12.2}, "log10_rate_of_the_fastest_reaction_per_site_per_second": {"r²SCAN+rVV10": [-26.2, -20.4, -16.4], "rev-vdW-DF2": [-25.7, -20.0, -16.2], "optB88-vdW": [-21.7, -16.7, -13.4], "HSE06-D3(BJ)": [-26.0, -20.3, -16.8], "ωB97M-V": [-26.6, -21.5, -18.0], "spread": [4.9, 4.8, 4.6]}}}, "precursor_on_a_layer_with_one_molecule_missing": {"Cu(111)": {"cell": "1.48 nm², with 171 atoms in the slab and its layer, 2×2 k-points and a cutoff of 540 eV", "not_searched": ["The clean face's reaction RuCp₂ → Ru(C₅H₅)* + C₅H₅* wasn't searched here.", "The products of an attack at the O that anchors the inhibitor, with a ligand going to the face's Cu didn't keep their bonds as DFT relaxed them."], "whole_molecule": {"shortest_distances_Å": {"its Ru to an inhibitor's H": 3.1}, "height_of_its_Ru_above_the_undisturbed_layer's_highest_heavy_atom_Å": 2.6, "bader_charge_of_the_bound_molecule_e": 0.02, "binding_energy_eV": {"r²SCAN+rVV10": -0.64, "rev-vdW-DF2": -0.5, "optB88-vdW": -0.74, "spread": "0.24 eV (38%)"}, "vibrations": "estimated", "desorption": {"log10_prefactor_per_second_at_250_C": 16.3, "log10_rate_constant_per_second": {"r²SCAN+rVV10": [10.0, 11.2, 12.0], "rev-vdW-DF2": [11.7, 12.6, "at once"], "optB88-vdW": [8.8, 10.3, 11.2], "spread": [2.9, 2.3, null]}}}, "fastest_reaction_by_r²SCAN+rVV10_at_250_C": {"equation": "RuCp₂ → C₁₀H₉Ru* + H*, by C–H scission", "doubts": ["Some of these results are doubtful; see the notes after them."], "sort": "scission of one of its C–H bonds", "lengths_at_its_top_Å": {"C–H, parting": 1.82}, "barrier_eV": {"r²SCAN+rVV10": 2.38, "rev-vdW-DF2": 2.73, "optB88-vdW": 2.76, "spread": "0.38 eV (16%)"}, "top_eV": {"r²SCAN+rVV10": 1.74, "rev-vdW-DF2": 2.22, "optB88-vdW": 2.02, "spread": "0.48 eV (28%)"}, "reaction_energy_eV": {"r²SCAN+rVV10": 1.4, "rev-vdW-DF2": 1.98, "optB88-vdW": 1.75, "spread": "0.58 eV (41%)"}, "vibrations": "estimated", "log10_prefactor_per_second_at_250_C": 11.0, "notes_on_the_results": {"doubts": ["By r²SCAN+rVV10 at 250 °C its H could return within a second, so its rate holds only if that H is carried off.", "Its saddle wasn't followed down to the reactants and the products.", "The search moved inhibitors by up to 2.0 Å across the face, and the energies include that. No barrier to those moves was calculated, so the layer may block more than this shows."]}}, "log10_rate_of_the_fastest_reaction_per_site_per_second": {"r²SCAN+rVV10": [-21.3, -17.5, -14.9], "rev-vdW-DF2": [-27.1, -22.2, -18.8], "optB88-vdW": [-24.7, -20.3, -17.2], "spread": [5.8, 4.7, 3.9]}}, "SiOCH": "The cell holds one molecule, so this is the clean surface."}, "comparison": {"about": "These are calculated steps on ideal slabs, and no forecast of whether or where a film grows, even where the methods agree. A rule that we built on such steps called 22 of 50 published cases of selective deposition rightly (44%), where always saying “no selectivity” gets 25. What follows comes from the same states as the rates above. The precursor's uptake is how often an empty site gains it for at least a second. Where the bound molecule stays that long, every collision is assumed to count, less any that a calculated saddle before that state turns back. Otherwise it's the collisions times the chance of its likeliest reaction that leaves its central atom there. It has a range where a product can fall back or carry that atom off, or where the whole molecule, if it ignored its neighbours, would fill most sites but leaves within a second, as the further step that uses that state up takes a second or no time. Where r²SCAN+rVV10 has a by-product leave within that second, its calculated exit is the further step, and gives no range. By our own criterion the inhibitor stays where a lone molecule takes the layer's form within 100 s at 100 Pa, and then can't return to the gas within a second. A form that loses an H to a metal, or an acidic one to a bare metallic nitride's N or a metal's adsorbed O (whose hop to the metal is assumed), stays instead unless it's over 0.2 eV uphill in free energy, with that H adsorbed or gone as H₂ at 0.1 Pa, and always where we lack the H's energy. The layer is then taken to be complete, unless heat removes one of its molecules, or takes one over the top of a scission on a metal (other than a β hydrogen's), within a second, which may only thin it, and the precursor then has no rate. Nor has it where a form that wouldn't last crosses such a top, or loses one of two fragments other than H, sooner than it returns to the gas. Otherwise, where no form stays the surface is taken to be clean, though a few molecules may still break there, and where only another form does, whose layer wasn't calculated, the precursor has no rate. A layer is full by our own cut-off on what a further molecule gains, and a missing molecule's site is as it was before the inhibitor came. Further bonds, cross-links and reactions of a molecule's leftover ligands are left out, and only a few sorts of loss were searched. A form that has given off a by-product is assumed not to return, though on a hydroxylated oxide it might, by taking a neighbouring OH's proton.", "the_inhibitor's_fate": {"Cu(111)": {"note": "These leave out a possible way of decomposing, which wasn't searched.", "r²SCAN+rVV10": ["stays", "stays", "stays"], "rev-vdW-DF2": ["stays", "stays", "stays but may not fill its layer"], "optB88-vdW": ["stays", "stays", "stays"]}, "SiOCH": {"note": "These leave out its decomposition, which has no calculated rate.", "r²SCAN+rVV10": ["stays", "stays", "stays"], "rev-vdW-DF2": ["stays", "stays", "stays"], "optB88-vdW": ["stays", "stays", "stays"], "HSE06-D3(BJ)": ["stays", "stays", "stays"], "ωB97M-V": ["stays", "stays", "stays"]}}, "log10_of_the_precursor's_uptake_on_Cu(111)_over_that_on_SiOCH": {"without the inhibitor": {"r²SCAN+rVV10": [18.2, 14.0, 11.1], "rev-vdW-DF2": [14.1, 10.6, 8.5], "optB88-vdW": [11.2, 8.3, 6.5], "spread": [7.0, 5.7, 4.6]}}, "at_250_C": {"the inhibitor": "By r²SCAN+rVV10, on Cu(111) the inhibitor stays, and on SiOCH it stays. On Cu(111) the layer's form lasts only if the H that it loses is carried off. On Cu(111) the layer may decompose far sooner than calculated, by a scission that wasn't searched. On SiOCH the layer that we call full hides only 12% of the face, not counting any groups of the face's own. On SiOCH no rate is given for the layer's loss by heat.", "without the inhibitor": "By r²SCAN+rVV10, on Cu(111) the precursor is taken up by reacting (RuCp₂ → C₁₀H₉Ru* + H*, by C–H scission), at about 10^-1 s⁻¹. On Cu(111) that holds only if the H that it loses doesn't return, which is unlikely unless it reacts further, as the step is uphill in free energy even with that H gone as H₂. On SiOCH the precursor is taken up by reacting (O–H* + RuCp₂ → O–Ru(C₅H₅)* + CpH), at under 10^-10 s⁻¹. On SiOCH that reaction may have an easier way than the one that is given, so the rate may be too low. Its calculated uptake is at least tenfold faster on Cu(111) by all 3 methods."}}, "run_times": {"about": "Measured hours of all the calculations that this pair draws on, most of which other records share. A card is a GPU.", "programs": ["dft", "dft", "PET-MAD-S 1.6.0", "dft-python", "simple-dftd3 1.7"], "r²SCAN+rVV10": {"core_hours": 1056.65}, "rev-vdW-DF2": {"core_hours": 156.7}, "optB88-vdW": {"core_hours": 144.71}, "HSE06-D3(BJ)": {"core_hours": 0.41, "card_hours": 0.16}, "ωB97M-V": {"core_hours": 1.4, "card_hours": 0.34}, "searches, and other runs": {"core_hours": 671.29, "card_hours": 0.26}}}